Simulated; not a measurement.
{"formula": "Sc6As2P3Te", "space_group": "C2/m", "property": "relaxed structure and formation energy", "method": {"name": "r²SCAN", "program": "dft", "known_error": "On compounds other than oxides and halides in our tests, it missed measured formation enthalpies by 0.06 eV per atom and volumes by 1.6% on average. Its competing phases and elements may have used any of our builds. Put on one zero, their energies agreed within 0.13 meV per atom in nine of ten, but about one magnetic run in fifty ended in another state."}, "notes": ["A learned potential took the relaxation's first steps, and DFT finished it. No distortion of lower symmetry was looked for, except any that an order of spins or orbitals brings, so the crystal may be unstable against one.", "The values with spin–orbit coupling rest on a further run, with no atom moved. All the others leave it out.", "The hull is built from a list of measured and predicted phases of these elements, in the same method. Most of those were relaxed by a learned potential and then loosely by DFT, which in a few left the potential's cell as it was.", "In our tests the cohesive energies of 22 transition metals missed by 0.4 eV per atom on average, and a compound carries its elements' errors in proportion.", "The states at the Fermi level are averaged over about 0.1 eV.", "A label such as Sc1 counts that element's sites, in the structure's order.", "The formation energy is relative to hcp Sc (ferromagnetic in r²SCAN, unlike the real metal; the moments lower that metal by about 40 meV per Sc atom), black As (not its usual form), black P (measured enthalpies usually start from red P or else from white P, which lies higher) and trigonal Te.", "Our list of phases has no other structure of this formula, so none was compared."], "structure": {"cell": {"a": 16.842, "b": 3.851, "c": 7.758, "beta": 103.56}, "sites": [["Sc", "4i", 0.1665, 0, 0.0872], ["Sc", "4i", 0.1765, 0, 0.5845], ["Sc", "4i", 0.4988, 0, 0.7754], ["As", "4i", 0.3333, 0, 0.167], ["P", "2a", 0, 0, 0], ["P", "4i", 0.3354, 0, 0.6674], ["Te", "2c", 0, 0, 0.5]], "relaxed_in": "r²SCAN", "before_relaxation": {"source": "a calculated one from the Alexandria database", "space_group": "C2/m", "cell": {"a": 16.842, "b": 3.85, "c": 7.767, "beta": 103.6}, "sites": [["Sc", "4i", 0.1661, 0, 0.088], ["Sc", "4i", 0.1766, 0, 0.5835], ["Sc", "4i", 0.4986, 0, 0.7756], ["As", "4i", 0.3332, 0, 0.1669], ["P", "2a", 0, 0, 0], ["P", "4i", 0.3356, 0, 0.6674], ["Te", "2c", 0, 0, 0.5]]}}, "values": {"formation_energy_eV_per_atom": -1.616, "energy_above_hull_meV_per_atom": 25, "cohesive_energy_eV_per_atom": 5.14, "band_gap_eV": 0.0, "states_at_fermi_level_per_eV_per_atom": 0.19, "unenhanced_sommerfeld_coefficient_mJ_per_K2_per_mol_of_atoms": 0.45, "density_g_per_cm3": 4.35, "volume_Å3_per_atom": 20.38, "magnetic_order": "none", "formation_energy_with_spin_orbit_eV_per_atom": -1.615, "band_gap_with_spin_orbit_eV": 0.0, "states_at_fermi_level_with_spin_orbit_per_eV_per_atom": 0.19, "dimensions_of_bonding": 3, "is_polar": false, "nearest_neighbours_Å": {"Sc–P": 2.59, "Sc–As": 2.73, "Sc–Te": 2.88}, "neighbours": {"Sc1": "3 P (2 at 2.71 and 1 at 2.73 Å) and 3 As (1 at 2.73 and 2 at 2.76 Å) [ScP₃As₃ octahedron]", "Sc2": "3 P (1 at 2.60 and 2 at 2.72 Å), 2 As at 2.76 Å, 1 Te at 2.89 Å and 2 Sc at 3.62 Å [ScP₃As₂Te octahedron, angles 86 to 94°]", "Sc3": "3 P (2 at 2.59 and 1 at 2.68 Å), 1 As at 2.76 Å, 2 Te at 2.88 Å and 1 Sc at 3.48 Å [ScP₃AsTe₂ octahedron, angles 84 to 96°]", "As": "6 Sc (1 at 2.73 and 5 at 2.76 Å)", "P1": "6 Sc (4 at 2.59 and 2 at 2.73 Å)", "P2": "6 Sc at 2.60 to 2.72 Å", "Te": "6 Sc (4 at 2.88 and 2 at 2.89 Å)"}, "lowest_mixture_of_other_formulas": [{"formula": "Sc3P2Te", "space_group": "P6_3/mmc", "share_of_atoms": 0.5, "formation_energy_eV_per_atom": -1.657, "structure_is_from": "Alexandria"}, {"formula": "ScAs", "space_group": "Fm-3m", "share_of_atoms": 0.333, "formation_energy_eV_per_atom": -1.593, "structure_is_from": "the Materials Project"}, {"formula": "ScP", "space_group": "Fm-3m", "share_of_atoms": 0.167, "formation_energy_eV_per_atom": -1.693, "structure_is_from": "the Materials Project"}], "energy_above_that_mixture_meV_per_atom": 25}, "notes_on_the_results": {"notes": ["Through its 3 As and 3 P, Sc1 shares edges with 12 Sc, and corners with 6 Sc (Sc–P/As–Sc 175 to 180°). Through its 2 As, 3 P and 1 Te, Sc2 shares edges with 12 Sc, and corners with 6 Sc (Sc–P/As/Te–Sc 175 to 180°). Through its 1 As, 3 P and 2 Te, Sc3 shares edges with 12 Sc, and corners with 6 Sc (Sc–P/As/Te–Sc 176 to 180°).", "No lower state came from starting with parallel spins."]}, "run_times": {"relaxation_and_ground_state": ["The learned potential PET-MAD, first guess at the structure, which DFT may not use (12 atoms): 16 s on 4 vCPUs (AMD EPYC).", "r²SCAN single point, 2 runs (12 atoms): 12 s (135 k-points, light settings) and 15 s (36 k-points, spin-polarised) on 4 vCPUs (AMD EPYC).", "r²SCAN single point, 3 runs (12 atoms): from 5 s (135 k-points, spin-polarised, light settings) to 12 s (392 k-points) on 16 vCPUs (AMD EPYC), summing to 26 s.", "r²SCAN relaxation (12 atoms, 160 k-points, 4 steps): 13 s on 16 vCPUs (AMD EPYC).", "r²SCAN single point with band energies (12 atoms, 200 k-points, bands at 282 k-points): 13 s on 16 vCPUs (AMD EPYC).", "r²SCAN single point with density of states (12 atoms, 96 k-points, 768-point k-mesh for the density of states): 14 s on 16 vCPUs (AMD EPYC).", "r²SCAN+SOC single point with density of states (12 atoms, 96 k-points, 768-point k-mesh for the density of states): 51 s on 16 vCPUs (AMD EPYC).", "Together these used 34 vCPU-minutes."]}}